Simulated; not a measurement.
{"formula": "CaCo4Sn2Ge4", "space_group": "I-42m", "property": "plasma frequency and Fermi velocity", "method": {"name": "r²SCAN", "program": "The DFT code and BoltzTraP2 26.3.1", "known_error": "In our tests on 28 metals, its plasma frequencies missed the measured ones by 13% in the median and were mostly too high, most of all in the magnets Fe and FeSn, at 1.7 and 2.6 times the measured."}, "notes": ["BoltzTraP2 interpolated the bands from 114 irreducible k-points. The sums over the Fermi surface are at 300 K, without spin–orbit coupling. The plasma frequency is Drude's, unscreened. All electrons are taken to have one mean free path λ, which isn't calculated. Correlations that make electrons heavier are left out.", "The remaining notes are on the crystal's structure and ground state.", "r²SCAN puts the magnetic metals Cr, Fe and Co too low in energy beside many of their compounds, so one that has been made can seem unstable, most of all where that element is among its competing phases."], "values": {"plasma_frequency_eV": 2.5, "rms_fermi_velocity_1e5_m_per_s": 3.16, "resistivity_times_mean_free_path_1e-16_ohm_m2": 26.8, "lowest_plasma_frequency_eV": 1.82, "highest_plasma_frequency_eV": 2.78, "resistivity_times_mean_free_path_along_best_axis_1e-16_ohm_m2": 22.4, "resistivity_times_mean_free_path_along_worst_axis_1e-16_ohm_m2": 44.3}, "structure": {"cell": {"a": 6.53, "c": 8.398}, "sites": [["Ca", "2a", 0, 0, 0], ["Co", "8i", 0.1615, 0.1615, 0.4066], ["Sn", "4c", 0, 0.5, 0], ["Ge", "8i", 0.1783, 0.1783, 0.6988]], "relaxed_in": "r²SCAN", "starting_structure": "a calculated one from the Open Quantum Materials Database"}, "ground_state": {"method": "r²SCAN", "program": "dft", "energy_above_hull_meV_per_atom": 34, "magnetic_order": "none"}, "notes_on_the_results": {"notes": ["The plasma frequency is 2.78 eV in the ab plane and 1.82 along c, with a root mean square of 2.50. On their own k-mesh, these sums have 0.39 states per eV and atom at the Fermi level.", "The resistivity times λ is 22.4 × 10⁻¹⁶ Ω m² in the ab plane and 44.3 along c, with a harmonic mean of 26.8."]}, "run_times": {"this_property": ["r²SCAN single point with band energies (11 atoms, 7×7×7 k-mesh, bands at 50 k-points): 34 s on 4 vCPUs (AMD EPYC).", "r²SCAN single point with band energies, 2 runs (11 atoms, 7×7×7 k-mesh): 17 s (bands at 114 k-points) and 60 s (bands at 320 k-points) on 16 vCPUs.", "BoltzTraP2, band interpolation and Boltzmann transport, 2 runs (11 atoms, 3 bands): 2 s (114 irreducible k-points) and 3 s (50 irreducible k-points) on 4 vCPUs (AMD EPYC).", "Together these used 23 vCPU-minutes."]}}